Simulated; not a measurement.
{"formula": "NaI", "space_group": "Fm-3m", "property": "the elastic constants, and the bulk, shear and Young's moduli", "method": {"name": "small strains, starting from the crystal as relaxed in optB88-vdW", "program": "VASP 6.6.1", "run_in": "optB88-vdW", "as_run": ["VASP strained the relaxed crystal, in optB88-vdW."], "in_general": "The cell is strained slightly along each independent direction, its atoms are relaxed, and the elastic constants are read from the stresses, in the ground state's own method and magnetic order. The moduli are Hill's means for a dense polycrystal at 0 K. They say how a perfect crystal gives at first, and nothing of when it yields or breaks. Our DFT code, VASP or ABINIT gives the forces and stresses, and our own scripts fit the constants to them. Outside our DFT code they also relax the atoms, and they correct VASP's stress for its cutoff."}, "notes": ["VASP strained the relaxed crystal, in optB88-vdW."], "values": {"bulk_modulus_in_GPa": 18, "shear_modulus_in_GPa": 10, "Young's_modulus_in_GPa": 25}, "structure": {"cell": {"a": 6.443}, "sites": [["Na", "4a", 0, 0, 0], ["I", "4b", 0.5, 0.5, 0.5]], "relaxed_in": "optB88-vdW", "starting_structure": "a measured one from the Crystallography Open Database"}, "notes_on_the_results": {"notes": ["Elastic constants in GPa (atoms relaxed under strains of about 1%): C₁₁ = 37.5, C₁₂ = 7.7, C₄₄ = 7.7.", "A polycrystal, by Hill's mean: bulk modulus 17.6 GPa, shear modulus 10.1 GPa, Young's modulus 25.4 GPa, Poisson's ratio 0.26."]}, "run_times": {"this_calculation": ["The learned potential PET-OMat, finite-difference Hessian to precondition DFT's relaxation, 2 runs (2 atoms): 1 s each on 4 vCPUs (AMD EPYC).", "VASP, optB88-vdW relaxation in a fixed cell for the elastic constants, 2 runs (2 atoms, 7×7×7 k-mesh, 1 step): 14 to 17 s each on 16 vCPUs (AMD EPYC).", "Together these used 8.4 vCPU-minutes."]}}